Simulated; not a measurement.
{"formula": "Mg2ZnSb2", "space_group": "P3m1", "property": "band gap under pressure", "method": {"name": "r²SCAN, from cells of slightly less and more volume with the shape and atoms relaxed, at 0 K", "program": "dft", "known_error": "In our tests of r²SCAN on nine mostly stiff crystals without moments, the gap's dE/d ln V was on average 1.0 eV from the measured one and its dE/dP 7 meV per GPa, though a soft crystal's error per GPa can be many times that."}, "notes": ["The remaining notes are on the crystal's structure and ground state.", "With spin–orbit coupling a gap in r²SCAN is usually too narrow, so it needn't be nearer the real one than the gap without."], "caution": "Some of these results are doubtful; see the notes after them.", "structure": {"cell": {"a": 4.437, "c": 7.246}, "sites": [["Mg", "1a", 0, 0, 0], ["Mg", "1b", "1/3", "2/3", 0.3668], ["Zn", "1c", "2/3", "1/3", 0.7526], ["Sb", "1a", 0, 0, 0.6124], ["Sb", "1c", "2/3", "1/3", 0.1493]], "relaxed_in": "r²SCAN", "starting_structure": "a calculated one from the Materials Project"}, "values": {"gap_slope_with_pressure_meV_per_GPa": 16.8, "gap_slope_with_log_volume_eV": -0.82, "least_direct_gap_slope_with_log_volume_eV": -3.45, "hydrostatic_bulk_modulus_GPa": 48.8}, "ground_state": {"method": "r²SCAN", "program": "dft", "energy_above_hull_meV_per_atom": 19, "band_gap_eV": 0.17, "band_gap_with_spin_orbit_eV": 0.0, "magnetic_order": "none"}, "notes_on_the_results": {"notes": ["With 1% less and more volume (steps of 0.01 in ln V), and the shape and atoms relaxed, the pressure changes by +0.50 and −0.48 GPa, which is a bulk modulus of 48.8 GPa. Each 1% of volume changes a by 0.30% and c by 0.39%.", "The r²SCAN gap changes by +8 meV when squeezed and by −9 meV when stretched, so dE/d ln V is −0.82 eV and dE/dP is 16.8 meV per GPa.", "The least direct gap changes by +34 meV when squeezed and by −35 meV when stretched, so its dE/d ln V is −3.45 eV and its dE/dP is 70.7 meV per GPa.", "A slope of under 1 eV in the volume is within the method's error, so even its sign is unsure.", "Spin–orbit coupling closes the gap in r²SCAN, so these values, which leave it out, may be far off.", "The remaining notes are on the crystal's structure and ground state.", "Learned potentials relaxed some other structures of this formula and put them higher, and DFT didn't calculate them, so one may still be lower.", "In r²SCAN, a gap as narrow as this crystal's is often half the real one, or less."]}, "run_times": {"this_property": ["r²SCAN relaxation in a fixed cell, 5 runs (5 atoms, 375 k-points): from 10 s (1 step) to 18 s (4 steps) on 4 vCPUs (AMD EPYC), summing to 73 s.", "r²SCAN single point with band energies, 3 runs (5 atoms, 240 k-points, bands at 140 k-points): 18 to 19 s each on 4 vCPUs (AMD EPYC), summing to 55 s.", "Together these used 8.5 vCPU-minutes."]}}